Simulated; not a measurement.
{"formula": "MgTiIrAl", "space_group": "F-43m", "property": "point defect", "of": {"defect": "Al vacancy"}, "method": {"name": "HSE06 supercell at one k-point, with the atoms held where r²SCAN left them after a search in PBEsol, and corrected for its size", "program": "VASP 6.6.1, with our DFT code for the band gap and the permittivities, and pydefect 0.10.1 for the correction"}, "notes": ["Charges from +3 to −3 were calculated, in a supercell of 52 atoms whose images lie 9.8 Å apart. There, at one mean-value k-point, away from Γ, VASP relaxed ten defect structures with PBEsol, and then, with r²SCAN, the best at each charge that the defect held. A relaxation stops, often at its first step in the second functional, once it is predicted to gain under 4 meV more in the first or 8 meV in the second, and that gain is counted. One that runs out of steps may have up to 50 meV left. The size correction (after Kumagai and Oba) uses a static permittivity of 36.", "This method can miss carriers that trap themselves on low-spin Co in its oxides, so it may miss one on Ir here, and a shallow level may in truth be deep.", "A shallow level's depth isn't the hybrid's own, since the model takes its mass and permittivity from the study in r²SCAN.", "The remaining notes are on the crystal's structure and ground state.", "In an intermetallic compound, boride, carbide or silicide of a transition metal, the gap in r²SCAN can be too wide as well as too narrow."], "caution": "Some of these results are doubtful; see the notes after them.", "values": {"host_band_gap_eV": 1.62, "stable_charges": [0, -1, -2, -3], "transition_levels": [{"charges": "0/-1", "above_valence_band_eV": 0.01, "below_conduction_band_eV": 1.61, "kind": "shallow acceptor"}, {"charges": "-1/-2", "above_valence_band_eV": 0.04, "below_conduction_band_eV": 1.58, "kind": "shallow acceptor"}, {"charges": "-2/-3", "above_valence_band_eV": 0.1, "below_conduction_band_eV": 1.53, "kind": "shallow acceptor"}]}, "structure": {"cell": {"a": 6.215}, "sites": [["Mg", "4a", 0, 0, 0], ["Ti", "4c", 0.25, 0.25, 0.25], ["Ir", "4b", 0.5, 0.5, 0.5], ["Al", "4d", 0.75, 0.75, 0.75]], "relaxed_in": "r²SCAN", "starting_structure": "a calculated one from the Open Quantum Materials Database"}, "ground_state": {"method": "r²SCAN", "program": "our DFT code", "energy_above_hull_meV_per_atom": 7, "magnetic_order": "none"}, "notes_on_the_results": {"notes": ["VASP then ran HSE06 on two of the defect's structures and on the perfect cell, with the atoms held. Those are the states that were stable in r²SCAN or might become so, and the hybrid hasn't tested any other charge. The valence-band top is the perfect cell's highest level, moved by r²SCAN's step from its k-point to the true top, and the gap of 1.6 eV is HSE06's by our DFT code. These values leave out spin–orbit coupling, which narrows the ground state's gap by 0.07 eV.", "As the Fermi level rises through the gap, the defect's charge goes from 0 to −1, then −2, then −3. (0/−1) is shallow: no deeper state of its hole was found, and a hydrogen-like model with a calculated band mass of 1 free-electron masses binds it by roughly 0.011 eV. (−1/−2) is shallow: no deeper state of its hole was found, and a hydrogen-like model with a calculated band mass of 1 free-electron masses binds it by roughly 0.042 eV. (−2/−3) is shallow: no deeper state of its hole was found, and a hydrogen-like model with a calculated band mass of 1 free-electron masses binds it by roughly 0.095 eV. No positive state was found to be stable in the gap.", "Counting from the valence-band top, the study from r²SCAN's energies, in the same gap, has (0/−1) shallow, about 0.011 eV from the valence-band top by a hydrogen-like model; (−1/−2) shallow, about 0.042 eV from the valence-band top by a hydrogen-like model; (−2/−3) shallow, about 0.095 eV from the valence-band top by a hydrogen-like model.", "At a charge of −3, its 4 nearest Mg (at first 2.69 Å away) move about 0.75 Å inwards, its 4 nearest Ir (at first 2.69 Å away) move about 0.1 Å outwards, and its 6 nearest Ti (at first 3.11 Å away) move about 0.15 Å outwards.", "In HSE06 some of the charge is in a band at a charge of −2, so that state is left out.", "These further numbers aren't settled. A state at a charge of −2 isn't counted, since some of the charge is in a band. If it is counted, then by HSE06's own states, at −2 and −3, (−2/−3) lies 0.41 eV above the valence-band top. The energy of so spread a hole depends on the cell. At its one k-point, the perfect crystal's highest filled level lies 0.13 eV below the valence-band top, and the hole gains up to 0.17 eV by exchange with itself."], "on_the_method": {"known_error": "This sort of defect wasn't checked systematically, but donors' levels deeper than 0.1 eV were 0.3 eV from measured ones on average, and anion vacancies' 0.5 eV."}}, "run_times": {"this_property": ["Our DFT code, r²SCAN single point (4 atoms, 6×6×6 k-mesh): 4 s on 4 vCPUs (Intel Xeon).", "Our DFT code, HSE06 single point with band energies (4 atoms, 6×6×6 k-mesh, bands at 2 k-points): 13 s on 16 vCPUs (Intel Xeon).", "Our DFT code, r²SCAN single point with band energies (4 atoms, 7×7×7 k-mesh, bands at 4 k-points): 5 s on 4 vCPUs (Intel Xeon).", "Our DFT code, r²SCAN DFPT Γ-point phonons, permittivity and Born charges with their ground state (4 atoms, 7×7×7 k-mesh, further k-points of its own for the field's response): 17 s on 4 vCPUs (Intel Xeon).", "pydefect, finite-size charge corrections, 13 runs: 2 to 3 s each on 4 vCPUs, summing to 33 s.", "Its runs, timed or not, include those on the perfect crystal, and the semilocal search for the defect's structures."]}}